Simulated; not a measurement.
{"formula": "Gd2CoZnAs2O2", "space_group": "P-4m2", "property": "effective masses", "method": {"name": "r²SCAN without spin–orbit coupling or phonons, as the bare bands' conductivity masses, averaged over each edge's carriers at 300 K", "program": "The DFT code and BoltzTraP2 26.3.1", "known_error": "We have no test on magnets, whose masses depend strongly on the functional."}, "notes": ["A carrier's mass is the harmonic mean over directions.", "The distance to the next band is the least at one k-point, among the states within 0.1 eV of the edge.", "The masses are averaged over magnetic domains.", "Spin–orbit coupling on its heavy atoms can change the masses markedly.", "The moments are held in their order, which a real crystal may have lost at 300 K. Another order, even of nearly the same energy, can halve or double a heavy mass.", "Values are capped at 50 mₑ. A heavier mass is only rough, and the interpolation's noise can make it far too light.", "The remaining notes are on the crystal's structure and ground state.", "r²SCAN can choose the wrong magnetic order, or give one to a crystal that really has none."], "caution": "Some of these results are doubtful; see the notes after them.", "values": {"electron_mass_mₑ": 0.92, "electron_masses_by_direction_mₑ": {"in the ab plane": 0.83, "along c": 1.2}, "electron_density_of_states_mass_mₑ": 0.87, "effective_density_of_conduction_states_at_300_K_per_cm3": 2e+19, "distance_to_the_next_conduction_band_of_its_spin_eV": 0.59, "hole_mass_mₑ": 0.78, "hole_masses_by_direction_mₑ": {"in the ab plane": 0.52, "along c": "over 50"}, "hole_density_of_states_mass_mₑ": 1.6, "effective_density_of_valence_states_at_300_K_per_cm3": 5.3e+19, "distance_to_the_next_valence_band_of_its_spin_eV": 0.27}, "structure": {"cell": {"a": 3.937, "c": 8.828}, "sites": [["Gd", "2g", 0, 0.5, 0.3712], ["Co", "1a", 0, 0, 0], ["Zn", "1b", 0.5, 0.5, 0], ["As", "2g", 0, 0.5, 0.828], ["O", "1c", 0.5, 0.5, 0.5], ["O", "1d", 0, 0, 0.5]], "relaxed_in": "r²SCAN", "starting_structure": "a calculated one from the Open Quantum Materials Database"}, "ground_state": {"method": "r²SCAN", "program": "dft", "energy_above_hull_meV_per_atom": 51, "magnetic_order": "antiferromagnetic"}, "notes_on_the_results": {"notes": ["Holes: 0.52 mₑ in the ab plane and 200 along c, with a harmonic mean of 0.78. Their density-of-states mass, with all bands and valleys, is 1.65 mₑ. At the edge's own wavevector, the next band of its spin lies 0.32 eV lower. Among the states within 0.1 eV of the edge, that vertical distance falls to about 0.27 eV.", "The gap of these bands, 0.19 eV, is well under HSE06's, 1.10, but HSE06 can overstate the gaps of such compounds, so either may be the nearer.", "The real crystal may be a metal, without these band edges.", "The magnetic cell is twice as large as the crystal's primitive cell. That folds the bands, so the next band can be the same one, brought from another wavevector.", "The remaining notes are on the crystal's structure and ground state.", "Without a U, the gap in r²SCAN of a compound with moments on an open d shell can be several times too narrow."]}, "run_times": {"this_property": ["r²SCAN single point with band energies, 6 runs (16 atoms, 150 k-points, spin-polarised): from 53 s (bands at 64 k-points) to 3.8 min (bands at 320 k-points) on 16 vCPUs (Intel Xeon), summing to 15 min.", "BoltzTraP2, band interpolation and Boltzmann transport (16 atoms, 10 bands, 638 irreducible k-points): 36 s on 4 vCPUs (AMD EPYC).", "Together these used 3.9 vCPU-hours."]}}